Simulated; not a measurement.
{"film": "amorphous Ga–Zn oxide (Ga:Zn = 1:1)", "defect": "one H in an oxygen vacancy", "method": "Plane-wave PAW DFT in VASP 6.6.1, with the potentials In_d, Ga_d_GW, Zn, O and H, at 450 eV, in a periodic amorphous cell of about 72 metal atoms, made self-consistent at the one k-point (¼, ¼, ¼). Each run begins with a rough one in PBEsol, which in a charged cell gives a BRMIX warning, as it starts from neutral atoms. Every run is a single point at a structure that r²SCAN relaxed in our DFT code, in a cell that a learned potential had quenched. A defect's structure is a minimum from a search about one site. It needn't be the lowest there, nor its charge the stable one. The cell has one defect for about 100 O, and a uniform background cancels any charge. Its O are matched to the perfect film's by the least movement, which also names any vacant site, and a distance from the defect is from the nearest of that site and its H. r²SCAN and LAK are meta-GGAs, and HSE06 is a screened hybrid. A shift is a core electron's binding energy, as XPS sees it, less its element's mean in the perfect cell. An initial-state shift has no hole, and is that of the depth of r²SCAN's 1s level, for the metals too. A shift with the hole comes from the cost in total energy of taking an electron from one atom's O 1s, In 3d, Ga 2p or Zn 2p shell and out of the cell, while the valence electrons relax, without spin, and the atoms and the other core electrons are held. That cost less the 1s level's depth is set against its mean over eight O, or two atoms of that metal, drawn at random from the perfect cell, and the difference is added to the initial-state shift. A defect's cell is aligned with the perfect one on the levels of the half of the atoms that lie furthest from the defect. The atoms described are any hydroxyl's O, the nearest metal to any H on metal and, where electrons are trapped, the nearby metal or pair of metals whose spheres gain most s electrons in r²SCAN. Beside an H, those must also match the metals that hold the electrons in our DFT code. If that leaves no O or no metal, the most changed one is added, which is that within 4 Å whose 1s level the defect moves most, up or down. In, Ga and Zn count as bonded to O within 2.65, 2.35 and 2.5 Å, and to H within 2.45, 2.2 and 2.25, and H to O within 1.3.", "film's_making": "The film is modelled by 8 cubic, periodic and stoichiometric cells of 162 atoms, with no surface and no hydrogen of their own. A learned potential cooled each from a melt, at 10 K/ps from 1,900 to 700 K, at no pressure. r²SCAN relaxed the cells to zero pressure, though a cube keeps a shear stress of about 1 GPa, and aged them: it put a vacancy (neutral, and +2) or a proton at each O, or a hydride beside each metal atom, relaxed, undid that and relaxed again, and kept any form that was over 0.04 eV lower with no O–O or metal–metal bond. A wider search can still find lower ones. A sputtered or ALD film isn't made so, and its structure may differ.", "known_errors": "An initial-state shift can have the wrong sign beside a defect: in our first 450 or so defects, r²SCAN's hole added 0.4 to 1.0 eV at a hydroxyl, and took 0.3 to 1.0 eV from a metal with trapped electrons, 0.2 ± 0.1 from a hydride's metal and 0.1 ± 0.2 from an O beside a vacancy. Beside a charged defect that was alone, with no free carriers, the shifts would be roughly 0.2 eV higher for each positive charge and lower for each negative one, which can be 100% of them, and that isn't added. The few drawn atoms leave the zero of the shifts with a hole unsure by about 0.04 eV, or 8% of a shift of 0.5 eV. In five defects' cells, a cutoff of 600 eV or four k-points moved r²SCAN's shifts by at most 0.01 eV, or 2% of their mean size. Between gases, such shifts were within about 5% of those of PySCF with all electrons, though each metal had only two or three gases. No larger cell was tried, and no second code has repeated a film.", "lab_check": "Against hydroxyls' measured O 1s shifts in eight crystalline hydroxides and oxyhydroxides, r²SCAN's were 14% (0.16 eV) off on average, mostly too small, which passes our bar of 25%. LAK's and HSE06's were 12% off. In amorphous InGaZnO₄, ZnGa₂O₄ and ZnAl₂O₄, seven separations of O 1s from a metal's line, less the same in that metal's own oxide, were 92% (0.23 eV) off in r²SCAN, which misses that bar, though the sources themselves scatter by 0.1 to 0.3 eV. The shifts of metal–metal bonds in GaSe and InSe had the right sign and were 33% too small, but are too few for a test. No shift at a vacancy or a hydride was checked.", "series": "XPS shifts: single H atoms in oxygen vacancies in amorphous Ga–Zn oxide (Ga:Zn = 1:1)", "cell": {"name": "cell 8, site 152", "atoms_with_no_defect": "Ga36 Zn36 O90", "side_Å": 12.65, "film's_density_g/cm³": 5.17}, "charge": "+1", "hydrogen_is": "H on metal", "metals_about_the_vacant_site_in_the_perfect_film": "Ga2Zn", "atoms_within_4_Å_of_the_defect_or_described_below,_by_their_numbers_in_this_cell,_xyz_in_Å": "the vacant site: 0.14 0.22 -1.25; H 161: 0.00 0.00 0.00; Ga 28: -1.23 0.78 -0.66; O 103: -0.71 0.99 -2.46; Zn 66: 1.27 0.78 0.88; Ga 19: 0.71 -0.16 -3.15; O 125: 1.68 -1.49 -2.48; O 77: 1.17 -0.50 2.36; O 148: 2.64 0.97 -0.42; O 119: -2.76 -0.11 -0.65; O 115: -1.49 2.44 0.05; O 82: 1.81 1.34 -3.55; O 80: 1.74 -2.51 0.15; Zn 52: 2.51 2.17 -1.88; O 124: -0.74 -2.73 -2.12; O 99: 1.01 2.71 1.37; Ga 35: 1.21 -2.34 1.87; O 126: 0.83 3.36 -1.67; Zn 63: -2.06 0.19 -3.68; Zn 68: 0.07 2.71 -3.41; Ga 17: 0.96 -3.01 -1.46; O 94: -0.50 -0.73 -4.40; Zn 59: -0.69 -0.83 3.31; Ga 12: 0.02 3.49 0.05; O 139: -2.12 0.45 2.78; O 123: -0.54 -2.60 2.43", "atoms": [{"line": "O 1s of atom 99", "is": "the most changed O within 4 Å", "neighbours_(and_how_many_O_each_metal_has)": "Ga at 1.83 Å (4 O), Ga at 1.85 Å (4 O), Zn at 2.01 Å (3 O)", "from_the_defect_Å": 3.2, "in_the_perfect_film": "Ga at 1.77 Å (4 O), Ga at 1.78 Å (4 O)", "moved_from_there_Å": 0.6, "initial-state_shift_in_r²SCAN_eV": 0.44, "of_which_the_change_from_the_perfect_film_eV": 1.28, "shift_with_the_hole_eV": {"r²SCAN": 0.62, "LAK": 0.64, "HSE06": 0.64}}, {"line": "Ga 2p of atom 28", "is": "the nearest metal to an H on metal", "neighbours": "O at 1.77, 1.82 and 1.88 Å; H at 1.60 Å; nearest metal Zn at 2.93 Å", "from_the_defect_Å": 1.59, "in_the_perfect_film": "O at 1.80, 1.83, 1.84 and 1.84 Å; nearest metal Zn at 2.91 Å", "moved_from_there_Å": 0.57, "initial-state_shift_in_r²SCAN_eV": 0.42, "of_which_the_change_from_the_perfect_film_eV": 0.9, "shift_with_the_hole_eV": {"r²SCAN": 0.25, "LAK": 0.23, "HSE06": 0.25}}], "other_atoms_within_4_Å": {"columns": "the atom (and its neighbours), its distance from the defect in Å, its initial-state shift in r²SCAN, and the change in that from the perfect film, in eV", "rows": ["O 103 (Ga2Zn2, was GaZn2) 1.67 0.88 1.20", "Zn 66 (3 O and 1 H, was 4 O) 1.73 0.93 0.83", "Ga 19 (4 O) 2.02 0.29 0.64", "O 125 (Ga2Zn) 2.61 -0.47 0.22", "O 77 (GaZn3) 2.68 0.51 0.12", "O 148 (GaZn2) 2.74 -0.18 0.38", "O 119 (Ga2Zn) 2.84 -0.13 0.31", "O 115 (Ga3) 2.85 0.31 0.16", "O 82 (Ga2Zn2, was Ga2Zn) 3.05 0.77 0.75", "O 80 (Ga2Zn, was Ga2Zn2) 3.06 -0.23 -0.71", "Zn 52 (4 O) 3.13 0.32 0.52", "O 124 (Ga2Zn) 3.20 -0.68 0.01", "Ga 35 (4 O) 3.23 -0.17 -0.28", "O 126 (GaZn3) 3.24 0.58 0.43", "Zn 63 (4 O) 3.28 0.42 0.52", "Zn 68 (4 O) 3.30 1.08 0.69", "Ga 17 (5 O) 3.34 -0.30 -0.09", "O 94 (Ga2Zn2) 3.35 -0.29 -0.09", "Zn 59 (4 O) 3.49 0.34 -0.11", "Ga 12 (4 O) 3.49 0.33 0.62", "O 139 (Ga2Zn) 3.52 0.29 0.02", "O 123 (Ga2Zn) 3.60 0.14 -0.14"]}, "initial-state_shifts_in_r²SCAN_of_the_cell's_89_O": {"mean_change_from_the_perfect_film_of_the_14_within_4_Å_eV": 0.28, "greatest_eV": {"here": 1.15, "at_the_same_sites_in_the_perfect_film": 1.09}, "number_over_+0.8_eV": {"here": 4, "at_the_same_sites_in_the_perfect_film": 2}}, "rough_addition_to_the_shifts_beside_the_defect_if_it_were_alone,_with_no_background_or_free_carriers,_as_a_point_charge_in_the_film's_calculated_static_permittivity_eV": 0.24, "mean_seconds_for_one_hole_on_16_vCPUs,_with_the_last_two_starting_from_r²SCAN's_orbitals": {"the start in PBEsol": 244, "r²SCAN": 304, "LAK": 314, "HSE06": 2144}, "run_times": ["r²SCAN ground state, with core levels and field gradients, in VASP, 2 runs (162 atoms): 403 to 551 s each on 16 vCPUs (AMD EPYC, Intel Xeon).", "single points with a core hole in r²SCAN, then LAK, then HSE06, in VASP, 2 runs (162 atoms): 3,005 to 3,010 s each on 16 vCPUs (Intel Xeon).", "LAK ground state, with core levels and field gradients, in VASP (162 atoms): 430 s on 16 vCPUs (Intel Xeon).", "HSE06 ground state, with core levels and field gradients, in VASP (162 atoms): 3,226 s on 16 vCPUs (AMD EPYC)."]}